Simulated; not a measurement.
{"formula": "KCr2HfO8", "space_group": "C2/m", "property": "relaxed structure and formation energy", "method": {"name": "r²SCAN+U (U = 1 eV on Cr)", "program": "dft", "known_error": "On oxides and halides with a U in our tests, it missed measured formation enthalpies by 0.03 eV per atom and volumes by 1% on average. Its competing phases and elements may have used any of our builds. Put on one zero, their energies agreed within 0.13 meV per atom in nine of ten, but about one magnetic run in fifty ended in another state."}, "notes": ["A learned potential took the relaxation's first steps, and DFT finished it. No distortion of lower symmetry was looked for, except any that an order of spins or orbitals brings, so the crystal may be unstable against one.", "The values with spin–orbit coupling rest on a further run, with no atom moved and the spins started along c. All the others leave it out.", "The hull is built from a list of measured and predicted phases of these elements, in the same method. Most of those were relaxed by a learned potential and then loosely by DFT, which in a few left the potential's cell as it was.", "The energies of the metals with a U, and of O₂, F₂ and Cl₂, each have a shift that is fitted to measured formation enthalpies.", "A label such as O1 counts that element's sites, in the structure's order.", "The formation energy is relative to bcc K, Cr's fitted energy, hcp Hf and O₂'s fitted energy.", "Our list of phases has no other structure of this formula, so none was compared.", "r²SCAN+U can choose the wrong magnetic order, or give one to a crystal that really has none."], "caution": "Some of these results are doubtful; see the notes after them.", "values": {"formation_energy_eV_per_atom": -2.327, "energy_above_hull_meV_per_atom": 69, "band_gap_eV": 0.07, "density_g_per_cm3": 3.77, "volume_Å3_per_atom": 16.52, "magnetic_order": "ferromagnetic", "kind_of_order_is_decided_in_this_method": true, "net_moment_μB_per_formula_unit": 1.0, "formation_energy_with_spin_orbit_eV_per_atom": -2.327, "band_gap_with_spin_orbit_eV": 0.07, "dimensions_of_bonding": 3, "is_polar": false, "nearest_neighbours_Å": {"Cr–O": 1.59, "Hf–O": 2.05, "K–O": 2.82}, "neighbours": {"K": "10 O (4 at 2.82, 2 at 2.96 and 4 at 3.33 Å) [2 more O at 3.92 Å]", "Cr": "4 O (1 at 1.59, 1 at 1.68 and 2 at 1.69 Å) [CrO₄ tetrahedron]", "Hf": "6 O (2 at 2.05 and 4 at 2.07 Å) [HfO₆ octahedron]", "O1": "1 Cr at 1.68 Å and 1 Hf at 2.05 Å (Cr–O–Hf 156°)", "O2": "1 Cr at 1.59 Å and 3 K (1 at 2.96 and 2 at 3.33 Å)", "O3": "1 Cr at 1.69 Å, 1 Hf at 2.07 Å (Cr–O–Hf 142°) and 1 K at 2.82 Å"}, "shortest_distances_of_other_pairs_Å": {"Cr–Hf": 3.57, "K–Cr": 3.71, "K–Hf": 3.87}, "lowest_mixture_of_other_formulas": [{"formula": "KCr3O8", "space_group": "C2/m", "share_of_atoms": 0.5, "formation_energy_eV_per_atom": -1.953, "structure_is_from": "the Materials Project"}, {"formula": "HfO2", "space_group": "P2_1/c", "share_of_atoms": 0.25, "formation_energy_eV_per_atom": -3.9, "structure_is_from": "the Materials Project"}, {"formula": "K2Cr2O7", "space_group": "C2/c", "share_of_atoms": 0.229, "formation_energy_eV_per_atom": -1.938, "structure_is_from": "the Materials Project"}, {"formula": "O2", "share_of_atoms": 0.021}], "energy_above_that_mixture_meV_per_atom": 69}, "structure": {"cell": {"a": 9.087, "b": 5.645, "c": 7.741, "beta": 93.45}, "sites": [["K", "2a", 0, 0, 0], ["Cr", "4i", 0.3647, 0, 0.7233], ["Hf", "2c", 0, 0, 0.5], ["O", "4i", 0.2191, 0, 0.5797], ["O", "4i", 0.3142, 0, 0.9169], ["O", "8j", 0.0361, 0.2527, 0.3132]], "relaxed_in": "r²SCAN+U (U = 1 eV on Cr)", "before_relaxation": {"source": "a calculated one from the Alexandria database", "space_group": "C2/m", "cell": {"a": 9.33, "b": 5.704, "c": 7.859, "beta": 91.58}, "sites": [["K", "2a", 0, 0, 0], ["Cr", "4i", 0.3567, 0, 0.7213], ["Hf", "2c", 0, 0, 0.5], ["O", "4i", 0.2111, 0, 0.5869], ["O", "4i", 0.3142, 0, 0.9204], ["O", "8j", 0.0444, 0.2508, 0.318]]}}, "notes_on_the_results": {"notes": ["Through its 4 O, Cr shares corners with 3 Hf. Through its 6 O, Hf shares corners with 6 Cr. That count leaves out K.", "A distortion to a lower symmetry shifts atoms by up to 0.08 Å, which is averaged out in the structure that is given.", "Occupations of the d shells' natural orbitals, out of 1 for each spin, with U = 1 eV on Cr: Cr, majority 0.70, 0.46, 0.44, 0.42, 0.40 and minority 0.41, 0.40, 0.39, 0.36, 0.31.", "The electrons with a U may settle in several states, and this is the lowest that a search found in this cell.", "Whether the band gap is direct is left open, since the calculated cell, of 24 atoms, is nearly 2 copies of a smaller one, whose bands it folds together.", "Spin–orbit coupling changes the gap by at most a third, and on average narrows the direct gaps by under a third of the least one, so the bands are taken not to be inverted by it.", "In our tests on oxides of tetravalent or pentavalent Cr, so narrow a gap in r²SCAN with a U was typically a quarter of HSE06's. So it may be several times too narrow, though the only one that we could set against measurement was too wide."]}, "run_times": {"relaxation_and_ground_state": ["The learned potential PET-OMat, first guess at the structure, which DFT may not use (12 atoms): 13 s on 4 vCPUs (AMD EPYC).", "r²SCAN+U single point, 13 runs (12 atoms): from 15 s (96 k-points, light settings) to 37 s (96 k-points, spin-polarised, light settings) on 4 vCPUs (Intel Xeon), summing to 5.7 min.", "r²SCAN+U single point, 28 runs (spin-polarised): from 7 s (24 atoms, 48 k-points, light settings) to 1.8 min (24 atoms, 243 k-points) on 16 vCPUs, summing to 15 min.", "r²SCAN+U search for the lowest filling of the orbitals, 2 runs (spin-polarised, light settings): 81 s (12 atoms, 18 k-points) and 2.3 min (48 atoms, 4 k-points) on 4 vCPUs (Intel Xeon).", "r²SCAN+U relaxation, 3 runs (spin-polarised): from 41 s (12 atoms, 192 k-points, 8 steps) to 65 s (24 atoms, 96 k-points, 7 steps) on 16 vCPUs, summing to 2.5 min.", "r²SCAN+U single point with band energies, 3 runs (24 atoms, spin-polarised): from 10 s (32 k-points, bands at 18 k-points) to 52 s (100 k-points, bands at 112 k-points) on 16 vCPUs, summing to 1.7 min.", "r²SCAN+U+SOC single point with band energies, 2 runs (24 atoms, 32 k-points): 43 s (bands at 18 k-points) and 43 s (with a search for the band edges over many further k-points) on 16 vCPUs (Intel Xeon).", "Together these used 6.2 vCPU-hours."]}}